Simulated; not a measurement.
{"formula": "VFeRh4Zn2", "space_group": "P4/mmm", "property": "plasma frequency and Fermi velocity", "method": {"name": "r²SCAN", "program": "The DFT code and BoltzTraP2 26.3.1", "known_error": "In our tests on 28 metals, its plasma frequencies missed the measured ones by 13% in the median and were mostly too high, most of all in the magnets Fe and FeSn, at 1.7 and 2.6 times the measured."}, "notes": ["BoltzTraP2 interpolated the bands from 1152 irreducible k-points. The sums over the Fermi surface are at 300 K, without spin–orbit coupling. The plasma frequency is Drude's, unscreened. All electrons are taken to have one mean free path λ, which isn't calculated. Correlations that make electrons heavier are left out.", "These are the figures of the magnetic order that is given, and can change much with that order.", "The remaining notes are on the crystal's structure and ground state.", "r²SCAN can give a metal moments that are too large, or that the real one lacks, and can choose the wrong order."], "structure": {"cell": {"a": 4.206, "c": 6.015}, "sites": [["V", "1a", 0, 0, 0], ["Fe", "1d", 0.5, 0.5, 0.5], ["Rh", "4i", 0, 0.5, 0.2483], ["Zn", "1b", 0, 0, 0.5], ["Zn", "1c", 0.5, 0.5, 0]], "relaxed_in": "r²SCAN", "starting_structure": "a calculated one from the Open Quantum Materials Database"}, "values": {"plasma_frequency_eV": 1.96, "rms_fermi_velocity_1e5_m_per_s": 3.13, "resistivity_times_mean_free_path_1e-16_ohm_m2": 44.1, "lowest_plasma_frequency_eV": 1.79, "highest_plasma_frequency_eV": 2.03, "resistivity_times_mean_free_path_along_best_axis_1e-16_ohm_m2": 42.3, "resistivity_times_mean_free_path_along_worst_axis_1e-16_ohm_m2": 48.0, "spin_polarisation_of_current_percent": 76}, "ground_state": {"method": "r²SCAN", "program": "dft", "energy_above_hull_meV_per_atom": 0, "magnetic_order": "ferromagnetic"}, "notes_on_the_results": {"notes": ["The plasma frequency is 2.03 eV in the ab plane and 1.79 along c, with a root mean square of 1.96.", "The resistivity times λ is 42.3 × 10⁻¹⁶ Ω m² in the ab plane and 48.0 along c, with a harmonic mean of 44.1.", "The mean plasma frequency is 1.84 eV for the majority spin and 0.67 eV for the minority spin, which add in squares. In these sums the two spins have 0.18 and 0.02 states per eV and atom, with root-mean-square velocities of 3.09 and 3.50 × 10⁵ m/s. With one relaxation time, the current's spin polarisation is 76%, in favour of the majority spin."]}, "run_times": {"this_property": ["r²SCAN single point with band energies, 8 runs (8 atoms, 810 k-points, spin-polarised): from 7 s (bands at 75 k-points) to 20 s (bands at 320 k-points) on 16 vCPUs (AMD EPYC), summing to 2.0 min.", "BoltzTraP2, band interpolation and Boltzmann transport, 4 runs (8 atoms, 19 bands): from 6 s (75 irreducible k-points) to 15 s (1,152 irreducible k-points) on 4 vCPUs (AMD EPYC), summing to 36 s.", "Together these used 35 vCPU-minutes."]}}